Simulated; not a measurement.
{"formula": "SiC", "space_group": "P3m1", "property": "electric field gradients and quadrupole couplings", "method": {"name": "r²SCAN", "program": "our DFT code", "known_error": "In our tests on 74 crystals, 83 quadrupole couplings of various elements lay typically 10% from the measured ones, and within 25% four times in five, though small ones can be far off."}, "notes": ["The gradients are for atoms at rest. Vzz is the tensor's principal value of largest size. A site's number counts its element's sites in the structure's order.", "The remaining notes are on the crystal's structure and ground state.", "The gap in r²SCAN is typically 20 to 30% too narrow, by our tests."], "caution": "The crystal's structure or ground state is in some doubt; see the notes after the results.", "structure": {"cell": {"a": 3.079, "c": 35.243}, "sites": [["Si", "1a", 0, 0, 0], ["Si", "1a", 0, 0, 0.143], ["Si", "1a", 0, 0, 0.3572], ["Si", "1a", 0, 0, 0.5714], ["Si", "1a", 0, 0, 0.7143], ["Si", "1b", "1/3", "2/3", 0.0715], ["Si", "1b", "1/3", "2/3", 0.2857], ["Si", "1b", "1/3", "2/3", 0.4286], ["Si", "1b", "1/3", "2/3", 0.6429], ["Si", "1b", "1/3", "2/3", 0.8572], ["Si", "1c", "2/3", "1/3", 0.2143], ["Si", "1c", "2/3", "1/3", 0.5], ["Si", "1c", "2/3", "1/3", 0.7857], ["Si", "1c", "2/3", "1/3", 0.9286], ["C", "1a", 0, 0, 0.0536], ["C", "1a", 0, 0, 0.1965], ["C", "1a", 0, 0, 0.4109], ["C", "1a", 0, 0, 0.6249], ["C", "1a", 0, 0, 0.7679], ["C", "1b", "1/3", "2/3", 0.1252], ["C", "1b", "1/3", "2/3", 0.3392], ["C", "1b", "1/3", "2/3", 0.4822], ["C", "1b", "1/3", "2/3", 0.6966], ["C", "1b", "1/3", "2/3", 0.9109], ["C", "1c", "2/3", "1/3", 0.2679], ["C", "1c", "2/3", "1/3", 0.5536], ["C", "1c", "2/3", "1/3", 0.8392], ["C", "1c", "2/3", "1/3", 0.9822]], "relaxed_in": "r²SCAN", "starting_structure": "a measured one from the Crystallography Open Database"}, "values": {"sites": {"Si1": {"Vzz_1e21_V_per_m2": 0.17, "asymmetry": 0.0}, "Si2": {"Vzz_1e21_V_per_m2": 0.24, "asymmetry": 0.0}, "Si3": {"Vzz_1e21_V_per_m2": -0.083, "asymmetry": 0.0}, "Si4": {"Vzz_1e21_V_per_m2": 0.173, "asymmetry": 0.0}, "Si5": {"Vzz_1e21_V_per_m2": 0.24, "asymmetry": 0.0}, "Si6": {"Vzz_1e21_V_per_m2": -0.085, "asymmetry": 0.0}, "Si7": {"Vzz_1e21_V_per_m2": 0.173, "asymmetry": 0.0}, "Si8": {"Vzz_1e21_V_per_m2": 0.24, "asymmetry": 0.0}, "Si9": {"Vzz_1e21_V_per_m2": -0.083, "asymmetry": 0.0}, "Si10": {"Vzz_1e21_V_per_m2": -0.084, "asymmetry": 0.0}, "Si11": {"Vzz_1e21_V_per_m2": 0.132, "asymmetry": 0.0}, "Si12": {"Vzz_1e21_V_per_m2": 0.133, "asymmetry": 0.0}, "Si13": {"Vzz_1e21_V_per_m2": 0.17, "asymmetry": 0.0}, "Si14": {"Vzz_1e21_V_per_m2": 0.24, "asymmetry": 0.0}, "C1": {"Vzz_1e21_V_per_m2": 0.043, "asymmetry": 0.0, "Vzz_axis": "along c (towards a neighbouring Si)"}, "C2": {"Vzz_1e21_V_per_m2": 0.009, "asymmetry": 0.0, "Vzz_axis": "along c (towards a neighbouring Si)"}, "C3": {"Vzz_1e21_V_per_m2": 0.2, "asymmetry": 0.0, "Vzz_axis": "along c (towards a neighbouring Si)"}, "C4": {"Vzz_1e21_V_per_m2": 0.04, "asymmetry": 0.0, "Vzz_axis": "along c (towards a neighbouring Si)"}, "C5": {"Vzz_1e21_V_per_m2": 0.015, "asymmetry": 0.0, "Vzz_axis": "along c (towards a neighbouring Si)"}, "C6": {"Vzz_1e21_V_per_m2": 0.2, "asymmetry": 0.0, "Vzz_axis": "along c (towards a neighbouring Si)"}, "C7": {"Vzz_1e21_V_per_m2": 0.04, "asymmetry": 0.0, "Vzz_axis": "along c (towards a neighbouring Si)"}, "C8": {"Vzz_1e21_V_per_m2": 0.009, "asymmetry": 0.0, "Vzz_axis": "along c (towards a neighbouring Si)"}, "C9": {"Vzz_1e21_V_per_m2": 0.2, "asymmetry": 0.0, "Vzz_axis": "along c (towards a neighbouring Si)"}, "C10": {"Vzz_1e21_V_per_m2": 0.2, "asymmetry": 0.0, "Vzz_axis": "along c (towards a neighbouring Si)"}, "C11": {"Vzz_1e21_V_per_m2": 0.008, "asymmetry": 0.0, "Vzz_axis": "along c (towards a neighbouring Si)"}, "C12": {"Vzz_1e21_V_per_m2": 0.008, "asymmetry": 0.0, "Vzz_axis": "along c (towards a neighbouring Si)"}, "C13": {"Vzz_1e21_V_per_m2": 0.043, "asymmetry": 0.0, "Vzz_axis": "along c (towards a neighbouring Si)"}, "C14": {"Vzz_1e21_V_per_m2": 0.015, "asymmetry": 0.0, "Vzz_axis": "along c (towards a neighbouring Si)"}}}, "ground_state": {"method": "r²SCAN", "program": "our DFT code", "energy_above_hull_meV_per_atom": 0, "magnetic_order": "none"}, "notes_on_the_results": {"notes": ["By Löwdin's projections, C3's p orbital along the axis of Vzz holds 1.27 electrons, and the two across it 1.29 each on average; C6's p orbital along the axis of Vzz holds 1.27 electrons, and the two across it 1.29 each on average; C9's p orbital along the axis of Vzz holds 1.27 electrons, and the two across it 1.29 each on average. These counts move charge from anions to cations, so they compare only between sites with like neighbours, and to about 0.03 electron. In our tests an imbalance of under 0.2 electron followed the gradient poorly.", "The remaining notes are on the crystal's structure and ground state.", "Another structure of this formula is level with the crystal within the error of its estimate. The estimate rests on a stored DFT result in VASP's r²SCAN, shifted by a fit to the scale of our DFT code's r²SCAN. Only the shift depends on a structure that a learned potential relaxed."]}, "run_times": {"this_property": ["Our DFT code, r²SCAN single point with electric field gradients (28 atoms, 144 k-points): 18 s on 4 vCPUs (AMD EPYC).", "Our DFT code, r²SCAN single point (28 atoms, 144 k-points): 26 s on 4 vCPUs (AMD EPYC).", "Together these used 2.9 vCPU-minutes."]}}